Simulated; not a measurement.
{"formula": "Ce2NSBr2", "space_group": "Pmc2_1", "property": "orbital make-up of the electronic states", "method": {"name": "r²SCAN+rVV10, with Löwdin's projections of the states", "program": "our DFT code", "known_error": "In our tests on 61 crystals, our DFT code and VASP agreed within 0.05 eV on a centre and 1 point on a share nine times in ten, but another choice of orbitals often changes a share by 10 to 60% of itself, and typically moves a centre by 0.1 eV, or by 0.3 for an early metal's d and 0.7 for a metal's p."}, "notes": ["Our DFT code projects the states on free atoms' orbitals, made orthogonal by Löwdin's method, and our own script averages over energy, so counts and shares are approximate.", "A shell's centre is the mean energy of the middle 80% of its filled states, over all its element's atoms, and its marks are the means around their 10% and 90% points. Its count includes its share of the bonds, so a formally empty shell has one too.", "What a shell has below the lowest energy that is counted, as in the 2s bands of N, O and F, is left out, so its count can be short.", "Energies are from the valence-band top, and states are counted down to −12 eV. A shell may have gaps between its marks, so its centre is a mean and needn't be a level. Weight in a distant band can pull a mark far out, and the centre too.", "The shares of the highest filled and the lowest empty state are means over any states that are degenerate with them. Those within 0.3 eV can differ, since a flatter band nearby can outweigh that state.", "Most metals' empty p shells aren't projected on, so their neighbours' counts and shares take in part of that weight.", "The d shell of Ce is wide enough to take in part of the neighbours' states, so its weight in the filled states can be too high.", "These states are calculated without spin–orbit coupling, which would split Br 4p and Ce 4f.", "The remaining notes are on the crystal's structure and ground state.", "r²SCAN leaves the 4f electron of trivalent Ce at the Fermi level, which can make an insulator a metal. A partly filled 4f shell has several states in r²SCAN, and a calculation can end in one that is up to 0.1 eV per atom above the lowest.", "Beside the open 4f shell of trivalent Ce, Eu or Yb, the gap in r²SCAN+rVV10 usually opens at the 4f levels, and was 4 to 8 times too narrow in our tests on five oxides.", "r²SCAN+rVV10 can choose the wrong magnetic order, or give one to a crystal that really has none."], "structure": {"cell": {"a": 3.967, "b": 10.654, "c": 7.211}, "sites": [["Ce", "2a", 0, 0.0735, 0], ["Ce", "2b", 0.5, 0.2274, 0.4011], ["N", "2a", 0, 0.1369, 0.3363], ["S", "2b", 0.5, 0.0625, 0.6959], ["Br", "2a", 0, 0.3995, 0.5678], ["Br", "2b", 0.5, 0.2961, 0.0134]], "relaxed_in": "r²SCAN+rVV10", "starting_structure": "a calculated one from the Alexandria database"}, "values": {"filled_shells": {"Ce 5d": {"electrons_per_atom": 1.5, "centre_eV": -3.5, "lower_mark_eV": -4.7, "upper_mark_eV": -1.9}, "Ce 4f": {"electrons_per_atom": 1.1, "centre_eV": -1.08, "lower_mark_eV": -3.0, "upper_mark_eV": 0.0}, "N 2p": {"electrons_per_atom": 3.8, "centre_eV": -2.35, "lower_mark_eV": -4.0, "upper_mark_eV": -1.4}, "S 3p": {"electrons_per_atom": 4.5, "centre_eV": -3.49, "lower_mark_eV": -4.7, "upper_mark_eV": -1.9}, "Br 4p": {"electrons_per_atom": 5.3, "centre_eV": -3.32, "lower_mark_eV": -4.5, "upper_mark_eV": -2.2}}, "shares_within_0.3_eV_of_the_valence_band_top_percent": {"Ce 4f": 97, "Ce 5d": 2, "Br 4p": 1}, "shares_within_0.3_eV_of_the_conduction_band_bottom_percent": {"Ce 4f": 97, "S 3p": 1, "Br 4p": 1, "Ce 5d": 1}, "shares_of_the_highest_filled_state_percent": {"Ce 4f": 96, "Ce 5d": 2, "Br 4p": 1, "S 3p": 1}, "shares_of_the_lowest_empty_state_percent": {"Ce 4f": 97, "S 3p": 1, "Ce 5d": 1}}, "ground_state": {"method": "r²SCAN+rVV10", "program": "our DFT code", "energy_above_hull_meV_per_atom": 112, "magnetic_order": "antiferromagnetic"}, "run_times": {"this_property": ["Our DFT code, r²SCAN+rVV10 single point with density of states (24 atoms, 100 k-points, 384-point k-mesh for the density of states, spin-polarised): 22 min on 16 vCPUs (Intel Xeon)."]}}